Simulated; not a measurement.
{"formula": "AgVO3", "space_group": "P2_1/m", "property": "refractive index and optical absorption", "method": {"name": "r²SCAN by independent particles, moved to HSE06's gap, without excitons, local fields, phonons or spin–orbit coupling", "program": "dft", "known_error": "In our tests on 54 crystals with direct gaps over 1.2 eV, it missed the refractive index measured below the gap by 3% on average, while Abbe numbers were about a quarter too high, and absorption near the edge was often only half the measured."}, "notes": ["The onsets share the error of HSE06's gap. In our tests on 25 oxides of early transition metals to which it gave 2 to 4 eV, HSE06 missed the measured gap, mostly an edge of absorption, by 0.4 eV on average, and was usually too wide.", "The remaining notes are on the crystal's structure and ground state.", "r²SCAN puts Cu's and Ag's filled d levels too high, so such a compound's gap is typically 0.8 to 1.5 eV too narrow, and can close."], "caution": "The crystal's structure or ground state is in some doubt; see the notes after the results.", "structure": {"cell": {"a": 5.675, "b": 5.189, "c": 5.692, "beta": 109.29}, "sites": [["Ag", "2e", 0.0707, 0.25, 0.2411], ["V", "2e", 0.4496, 0.25, 0.8898], ["O", "2e", 0.3752, 0.25, 0.5892], ["O", "4f", 0.282, 0.508, 0.9783]], "relaxed_in": "r²SCAN", "starting_structure": "a calculated one from the Alexandria database"}, "values": {"refractive_index_at_long_wavelengths": 2.12, "electronic_permittivity": 4.49, "refractive_index_at_589_nm": 2.23, "refractive_index_at_589_nm_by_polarisation": {"along a": 2.16, "along b": 2.24, "perpendicular to the ab plane": 2.3}, "birefringence_at_long_wavelengths": 0.149, "birefringence_at_589_nm": 0.142, "abbe_number": null, "onset_of_direct_absorption_at_1_per_μm_eV": 3.02, "onset_above_band_gap_eV": 0.47, "onset_of_direct_absorption_at_10_per_μm_eV": 3.43, "direct_absorption_at_589_nm_per_μm": 0, "efficiency_of_an_ideal_solar_cell_0.5_μm_thick_by_direct_absorption_percent": 3.9}, "ground_state": {"method": "r²SCAN", "program": "dft", "energy_above_hull_meV_per_atom": 58, "magnetic_order": "none"}, "notes_on_the_results": {"notes": ["Every transition is moved up by 1.23 eV, which makes the least direct gap 2.55 eV, as in HSE06. That is also its band gap.", "The transition across r²SCAN's least direct gap, at Γ, is forbidden or nearly so: its Kane energy 2|p|²/m is under 0.01 eV. No transition at that point up to 3.0 eV higher has a mean Kane energy of 1 eV.", "Direct absorption that is under 1 per μm, but can still matter in a thick piece, begins at the least direct gap of 2.55 eV.", "Some polarisation reaches 1 per μm at 3.00 eV, and at 3.33 eV all of them do, a spread of 0.33 eV. The first polarisation lies at 11° from a and the last at 31° from c, 89° apart.", "Up to 10 eV, the mean ε₂, smoothed by 0.1 eV, has peaks of 5.6 at 5.1 eV, 3.9 at 7.2 eV and 4.9 at 8.8 eV.", "The mean index rises by 0.1080 from 656 to 486 nm, for an Abbe number of 11.4, which doesn't count, since the crystal absorbs at or near those wavelengths.", "Sunlight (AM1.5G) offers 5.6 mA/cm² above the band gap of 2.55 eV, of which a film 500 nm thick on a mirror, with no reflection at its front, absorbs 1.9. With only the radiative loss of a perfect absorber with that gap, a film's efficiency would be 3.9%.", "The remaining notes are on the crystal's structure and ground state.", "The crystal's relaxation moved far from the starting structure.", "The crystal lies 58 meV per atom above another structure of this formula, one from the Materials Project in space group Cm."]}, "run_times": {"this_property": ["HSE06 single point with band energies (10 atoms, 96 k-points, bands at 4 k-points): 21 s on 16 vCPUs (AMD EPYC).", "r²SCAN single point with independent-particle optics (10 atoms, 96 k-points, 24-point k-mesh for the optics, 94 bands, k·p interpolation between the k-points): 48 s on 4 vCPUs (AMD EPYC).", "r²SCAN single point with independent-particle optics (10 atoms, 96 k-points, 1 k-point for the optics, 24 empty bands): 16 s on 4 vCPUs (AMD EPYC).", "Together these used 9.9 vCPU-minutes."]}}